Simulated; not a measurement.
{"series": "Crystals in Fm-3m with 1 Al, 2 Cu and 1 X in the primitive cell: Hall coefficients", "what_changes": "the element X, and at times its site or the structure's type", "about": "These values are gathered from the members' own records, and the series may have further members that aren't given here. A pair of members is compared in the methods that have both. The methods disagree on it if two put it in opposite orders, each by more than any stated margin, and it's otherwise too close to tell if one is within that margin. Signs are counted likewise. A percentage is null where the mean size is within the margin. Agreement between methods doesn't show that they're right.", "quantities": [{"quantity": "the mean weak-field Hall coefficient at 295 K, for equal mean free paths, in 1e-10 m³/C", "methods_and_checks": ["Plane-wave PAW DFT, on perfect crystals at zero pressure, some of which may really be disordered, or stable only at another pressure or temperature. The main method is r²SCAN. Every method takes the main one's 0 K lattice. The transport is semiclassical, and the scattering isn't calculated: all states are assumed to have equal paths. The mean is a third of the Hall tensor's trace, and is negative for electrons. Our Hall coefficients missed their lab check, which was fixed beforehand for equal paths. In 15 nonmagnetic compounds at room temperature, two of them silicides and none an aluminide, the main method's differed from the measured ones by a median 59%, with one sign wrong, and 5 of 14 elements' signs were wrong too. For equal times the compounds' differed by 57%, with no sign wrong. With the phonons' own scattering they differed by 39%, with no sign wrong, in the 14 that gave a value. Most of the measurements are of films or were read off figures, and three doubtful ones were left out. Other studies of three of our worst misses, which we looked for only afterwards, differ from those used by up to tenfold and lie nearer to ours, so these figures may overstate our errors up to twofold."], "members": [{"member": "Cu2ScAl (Fm-3m)", "r²SCAN": 2.72, "PBEsol": 2.65, "LAK": 2.86, "HSE06": 2.93}, {"member": "Cu2TiAl (Fm-3m)", "r²SCAN": -1.97, "PBEsol": -1.93, "LAK": -1.93, "HSE06": -1.88}, {"member": "Cu2ZrAl (Fm-3m)", "r²SCAN": -2.02, "PBEsol": -2.03, "LAK": -1.96, "HSE06": -1.83, "r²SCAN with spin–orbit coupling": -2.02}, {"member": "Cu2HfAl (Fm-3m)", "r²SCAN": -2.24, "PBEsol": -2.27, "LAK": -2.17, "HSE06": -2.06, "r²SCAN with spin–orbit coupling": -2.25}], "agreement": {"margin": 0.05, "all methods": {"on_each_member's_sign": {"agree": 4, "disagree": 0}, "on_each_pair's_order": {"agree": 5, "disagree": 0, "too_close_to_tell": 1}}, "PBEsol against r²SCAN": {"on_each_member's_sign": {"agree": 4, "disagree": 0}, "on_each_pair's_order": {"agree": 5, "disagree": 0, "too_close_to_tell": 1}, "mean_difference": -0.0175, "mean_absolute_difference_as_percent_of_the_mean_size": 1.7, "mean_absolute_difference_in_changes_between_members_as_percent_of_their_mean_size": 2.3}, "LAK against r²SCAN": {"on_each_member's_sign": {"agree": 4, "disagree": 0}, "on_each_pair's_order": {"agree": 5, "disagree": 0, "too_close_to_tell": 1}, "mean_difference": 0.0775, "mean_absolute_difference_as_percent_of_the_mean_size": 3.5, "mean_absolute_difference_in_changes_between_members_as_percent_of_their_mean_size": 2.1}, "HSE06 against r²SCAN": {"on_each_member's_sign": {"agree": 4, "disagree": 0}, "on_each_pair's_order": {"agree": 5, "disagree": 0, "too_close_to_tell": 1}, "mean_difference": 0.168, "mean_absolute_difference_as_percent_of_the_mean_size": 7.5, "mean_absolute_difference_in_changes_between_members_as_percent_of_their_mean_size": 2.5}, "r²SCAN with spin–orbit coupling against r²SCAN": {"on_each_member's_sign": {"agree": 2, "disagree": 0}, "on_each_pair's_order": {"agree": 1, "disagree": 0}, "mean_difference": -0.005, "mean_absolute_difference_as_percent_of_the_mean_size": 0.2, "mean_absolute_difference_in_changes_between_members_as_percent_of_their_mean_size": 4.5}}}, {"quantity": "the mean weak-field Hall coefficient at 295 K, for equal relaxation times, in 1e-10 m³/C", "methods_and_checks": ["Plane-wave PAW DFT, on perfect crystals at zero pressure, some of which may really be disordered, or stable only at another pressure or temperature. The main method is r²SCAN. Every method takes the main one's 0 K lattice. The transport is semiclassical, and the scattering isn't calculated: all states are assumed to have equal times. The mean is a third of the Hall tensor's trace, and is negative for electrons. Our Hall coefficients missed their lab check, which was fixed beforehand for equal paths. In 15 nonmagnetic compounds at room temperature, two of them silicides and none an aluminide, the main method's differed from the measured ones by a median 59%, with one sign wrong, and 5 of 14 elements' signs were wrong too. For equal times the compounds' differed by 57%, with no sign wrong. With the phonons' own scattering they differed by 39%, with no sign wrong, in the 14 that gave a value. Most of the measurements are of films or were read off figures, and three doubtful ones were left out. Other studies of three of our worst misses, which we looked for only afterwards, differ from those used by up to tenfold and lie nearer to ours, so these figures may overstate our errors up to twofold."], "members": [{"member": "Cu2ScAl (Fm-3m)", "r²SCAN": 0.24, "PBEsol": 0.321, "LAK": 0.228, "HSE06": 0.239}, {"member": "Cu2TiAl (Fm-3m)", "r²SCAN": -2.1, "PBEsol": -2.09, "LAK": -2.05, "HSE06": -1.98}, {"member": "Cu2ZrAl (Fm-3m)", "r²SCAN": -2.24, "PBEsol": -2.27, "LAK": -2.17, "HSE06": -2.05, "r²SCAN with spin–orbit coupling": -2.24}, {"member": "Cu2HfAl (Fm-3m)", "r²SCAN": -2.22, "PBEsol": -2.25, "LAK": -2.14, "HSE06": -2.07, "r²SCAN with spin–orbit coupling": -2.23}], "agreement": {"margin": 0.05, "all methods": {"on_each_member's_sign": {"agree": 4, "disagree": 0}, "on_each_pair's_order": {"agree": 5, "disagree": 0, "too_close_to_tell": 1}}, "PBEsol against r²SCAN": {"on_each_member's_sign": {"agree": 4, "disagree": 0}, "on_each_pair's_order": {"agree": 5, "disagree": 0, "too_close_to_tell": 1}, "mean_difference": 0.00775, "mean_absolute_difference_as_percent_of_the_mean_size": 2.2, "mean_absolute_difference_in_changes_between_members_as_percent_of_their_mean_size": 4.9}, "LAK against r²SCAN": {"on_each_member's_sign": {"agree": 4, "disagree": 0}, "on_each_pair's_order": {"agree": 5, "disagree": 0, "too_close_to_tell": 1}, "mean_difference": 0.047, "mean_absolute_difference_as_percent_of_the_mean_size": 3.1, "mean_absolute_difference_in_changes_between_members_as_percent_of_their_mean_size": 3.9}, "HSE06 against r²SCAN": {"on_each_member's_sign": {"agree": 4, "disagree": 0}, "on_each_pair's_order": {"agree": 5, "disagree": 0, "too_close_to_tell": 1}, "mean_difference": 0.115, "mean_absolute_difference_as_percent_of_the_mean_size": 6.8, "mean_absolute_difference_in_changes_between_members_as_percent_of_their_mean_size": 8.0}, "r²SCAN with spin–orbit coupling against r²SCAN": {"on_each_member's_sign": {"agree": 2, "disagree": 0}, "on_each_pair's_order": {"agree": 0, "disagree": 0, "too_close_to_tell": 1}, "mean_difference": -0.005, "mean_absolute_difference_as_percent_of_the_mean_size": 0.2, "mean_absolute_difference_in_changes_between_members_as_percent_of_their_mean_size": null}}}, {"quantity": "the mean weak-field Hall coefficient at 295 K, for the phonons' own scattering, in 1e-10 m³/C", "methods_and_checks": ["Plane-wave PAW DFT, on perfect crystals at zero pressure, some of which may really be disordered, or stable only at another pressure or temperature. The main method is r²SCAN. The linearised Boltzmann equation was solved at 295 K, at each functional's own 0 K lattice and without spin–orbit coupling, with harmonic phonons and their couplings from density-functional perturbation theory. It leaves out thermal expansion, anharmonicity, defects and all other scattering. The mean is a third of the Hall tensor's trace, and is negative for electrons. Our Hall coefficients missed their lab check, which was fixed beforehand for equal paths. In 15 nonmagnetic compounds at room temperature, two of them silicides and none an aluminide, the main method's differed from the measured ones by a median 59%, with one sign wrong, and 5 of 14 elements' signs were wrong too. For equal times the compounds' differed by 57%, with no sign wrong. With the phonons' own scattering they differed by 39%, with no sign wrong, in the 14 that gave a value. Most of the measurements are of films or were read off figures, and three doubtful ones were left out. Other studies of three of our worst misses, which we looked for only afterwards, differ from those used by up to tenfold and lie nearer to ours, so these figures may overstate our errors up to twofold."], "members": [{"member": "Cu2ScAl (Fm-3m)", "note": "In r²SCAN the program puts the Hall tensor's numerical error at over 5%.", "r²SCAN": 0.274, "PBEsol": 0.447, "RPBE": 0.388}, {"member": "Cu2TiAl (Fm-3m)", "r²SCAN": -2.07, "PBEsol": -2.06, "RPBE": -2.23}, {"member": "Cu2ZrAl (Fm-3m)", "r²SCAN": -2.2, "PBEsol": -2.24, "RPBE": -2.41}, {"member": "Cu2HfAl (Fm-3m)", "r²SCAN": -2.43, "PBEsol": -2.49, "RPBE": -2.69}], "agreement": {"margin": 0.05, "all methods": {"on_each_member's_sign": {"agree": 4, "disagree": 0}, "on_each_pair's_order": {"agree": 6, "disagree": 0}}, "PBEsol against r²SCAN": {"on_each_member's_sign": {"agree": 4, "disagree": 0}, "on_each_pair's_order": {"agree": 6, "disagree": 0}, "mean_difference": 0.0207, "mean_absolute_difference_as_percent_of_the_mean_size": 4.1, "mean_absolute_difference_in_changes_between_members_as_percent_of_their_mean_size": 9.1}, "RPBE against r²SCAN": {"on_each_member's_sign": {"agree": 4, "disagree": 0}, "on_each_pair's_order": {"agree": 6, "disagree": 0}, "mean_difference": -0.129, "mean_absolute_difference_as_percent_of_the_mean_size": 10.7, "mean_absolute_difference_in_changes_between_members_as_percent_of_their_mean_size": 14.2}}}, {"quantity": "the transverse magnetoresistance at 295 K, in 10 T and for a path of 10 nm, in %", "methods_and_checks": ["Plane-wave PAW DFT, on perfect crystals at zero pressure, some of which may really be disordered, or stable only at another pressure or temperature. The main method is r²SCAN. Every method takes the main one's 0 K lattice. The transport is semiclassical, and the scattering isn't calculated: all states are assumed to have equal paths. It's a mean over three axes at right angles, and has no lab check."], "members": [{"member": "Cu2ScAl (Fm-3m)", "r²SCAN": 0.68, "PBEsol": 0.7, "LAK": 0.68, "HSE06": 0.7}, {"member": "Cu2TiAl (Fm-3m)", "r²SCAN": 0.16, "PBEsol": 0.17, "LAK": 0.16, "HSE06": 0.16}, {"member": "Cu2ZrAl (Fm-3m)", "r²SCAN": 0.19, "PBEsol": 0.19, "LAK": 0.18, "HSE06": 0.19, "r²SCAN with spin–orbit coupling": 0.19}, {"member": "Cu2HfAl (Fm-3m)", "r²SCAN": 0.2, "PBEsol": 0.21, "LAK": 0.19, "HSE06": 0.2, "r²SCAN with spin–orbit coupling": 0.2}], "agreement": {"margin": 0.01, "all methods": {"on_each_member's_sign": {"agree": 4, "disagree": 0}, "on_each_pair's_order": {"agree": 5, "disagree": 0, "too_close_to_tell": 1}}, "PBEsol against r²SCAN": {"on_each_member's_sign": {"agree": 4, "disagree": 0}, "on_each_pair's_order": {"agree": 5, "disagree": 0, "too_close_to_tell": 1}, "mean_difference": 0.01, "mean_absolute_difference_as_percent_of_the_mean_size": 3.3, "mean_absolute_difference_in_changes_between_members_as_percent_of_their_mean_size": 3.8}, "LAK against r²SCAN": {"on_each_member's_sign": {"agree": 4, "disagree": 0}, "on_each_pair's_order": {"agree": 5, "disagree": 0, "too_close_to_tell": 1}, "mean_difference": -0.005, "mean_absolute_difference_as_percent_of_the_mean_size": 1.6, "mean_absolute_difference_in_changes_between_members_as_percent_of_their_mean_size": 2.5}, "HSE06 against r²SCAN": {"on_each_member's_sign": {"agree": 4, "disagree": 0}, "on_each_pair's_order": {"agree": 5, "disagree": 0, "too_close_to_tell": 1}, "mean_difference": 0.005, "mean_absolute_difference_as_percent_of_the_mean_size": 1.6, "mean_absolute_difference_in_changes_between_members_as_percent_of_their_mean_size": 3.8}, "r²SCAN with spin–orbit coupling against r²SCAN": {"on_each_member's_sign": {"agree": 2, "disagree": 0}, "on_each_pair's_order": {"agree": 0, "disagree": 0, "too_close_to_tell": 1}, "mean_difference": 0.0, "mean_absolute_difference_as_percent_of_the_mean_size": 0.0, "mean_absolute_difference_in_changes_between_members_as_percent_of_their_mean_size": 0.0}}}]}